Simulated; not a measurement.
{"formula": "TlAsCl4", "space_group": "P2_1/c", "property": "relaxed structure and formation energy", "method": {"name": "r²SCAN+rVV10", "program": "our DFT code"}, "notes": ["A learned potential took the relaxation's first steps, and DFT finished it. No distortion of lower symmetry was looked for, except any that an order of spins or orbitals brings, so the crystal may be unstable against one.", "The values with spin–orbit coupling rest on a further run, with no atom moved. All the others leave it out. In our tests on six compounds, our DFT code and VASP differed by 0.01 eV per atom on average in the coupling's effect on the formation energy.", "The hull is built from a list of measured and predicted phases of these elements, in the same method. Most of those were relaxed by a learned potential and then loosely by DFT, which in a few left the potential's cell as it was.", "Without spin–orbit coupling, which lowers free atoms of Tl, Pb, Bi and Po, the cohesive energy is too high.", "A label such as Cl1 counts that element's sites, in the structure's order.", "The formation energy is relative to hcp Tl, grey As and Cl₂ molecules.", "Our list of phases has no other structure of this formula, so none was compared.", "Without spin–orbit coupling, the gap in r²SCAN+rVV10 of a halide of Tl or Pb is typically about 10% too narrow."], "structure": {"cell": {"a": 7.795, "b": 11.465, "c": 8.082, "beta": 107.85}, "sites": [["Tl", "4e", 0.0956, 0.1895, 0.1113], ["As", "4e", 0.3131, 0.6051, 0.8617], ["Cl", "4e", -0.0047, 0.5583, 0.7593], ["Cl", "4e", 0.2675, 0.7133, 0.2482], ["Cl", "4e", 0.3461, 0.1448, 0.4916], ["Cl", "4e", 0.3732, 0.5279, 0.6364]], "relaxed_in": "r²SCAN+rVV10", "before_relaxation": {"source": "a calculated one from the Alexandria database", "space_group": "P2_1/c", "cell": {"a": 8.126, "b": 11.754, "c": 8.962, "beta": 110.84}, "sites": [["Tl", "4e", 0.1248, 0.2028, 0.1237], ["As", "4e", 0.3103, 0.6034, 0.8514], ["Cl", "4e", 0.0027, 0.5609, 0.7348], ["Cl", "4e", 0.2688, 0.7149, 0.2624], ["Cl", "4e", 0.3445, 0.1403, 0.481], ["Cl", "4e", 0.3779, 0.5322, 0.6507]]}}, "values": {"formation_energy_eV_per_atom": -0.983, "energy_above_hull_meV_per_atom": 33, "cohesive_energy_eV_per_atom": 2.76, "band_gap_eV": 3.27, "gap_is_direct": false, "least_direct_gap_eV": 3.44, "density_g_per_cm3": 4.07, "volume_Å3_per_atom": 28.65, "magnetic_order": "none", "formation_energy_with_spin_orbit_eV_per_atom": -0.951, "band_gap_with_spin_orbit_eV": 3.23, "least_direct_gap_with_spin_orbit_eV": 3.39, "dimensions_of_bonding": 3, "is_polar": false, "nearest_neighbours_Å": {"As–Cl": 2.2, "Tl–Cl": 3.08}, "neighbours": {"Tl": "8 Cl at 3.08 to 3.56 Å [1 more Cl at 4.04 Å]", "As": "4 Cl at 2.20 to 2.60 Å", "Cl1": "1 As at 2.42 Å and 3 Tl (2 at 3.23 and 1 at 3.27 Å)", "Cl2": "1 As at 2.26 Å and 2 Tl at 3.37 and 3.56 Å", "Cl3": "1 As at 2.60 Å and 2 Tl at 3.08 and 3.14 Å", "Cl4": "1 As at 2.20 Å and 1 Tl at 3.27 Å (As–Cl–Tl 93°)"}, "lowest_mixture_of_other_formulas": [{"formula": "Tl3As2Cl9", "space_group": "P321", "share_of_atoms": 0.778, "formation_energy_eV_per_atom": -1.048, "structure_is_by_analogy": true}, {"formula": "AsCl3", "space_group": "P2_12_12_1", "share_of_atoms": 0.222, "formation_energy_eV_per_atom": -0.905, "structure_is_from": "the Materials Project"}], "energy_above_that_mixture_meV_per_atom": 33}, "notes_on_the_results": {"notes": ["Through its 8 Cl, Tl shares faces with 2 Tl, edges with 1 Tl and 3 As, and corners with 2 Tl and 2 As. Through its 4 Cl, As shares edges with 3 Tl, and corners with 2 Tl.", "No moments survive from a start with parallel spins.", "The band gap is indirect, from the zone-boundary point k = (0.5, 0, −0.5) to a point near k = (0.1, 0, 0.05). The least direct gap lies at a point near k = (0.2, 0, −0.04). Here k is in the reciprocal axes of the conventional cell."], "on_the_method": {"known_error": "On compounds with a large volume per atom in our tests, it missed measured formation enthalpies by 0.06 eV per atom and volumes by 1.7% on average. Its competing phases and elements may have used any of our builds. Put on one zero, their energies agreed within 0.13 meV per atom in nine of ten, but about one magnetic run in fifty ended in another state."}}, "run_times": {"relaxation_and_ground_state": ["The learned potential PET-MAD, first guess at the structure, which DFT may not use (24 atoms): 13 s on 4 vCPUs (AMD EPYC).", "Our DFT code, r²SCAN+rVV10 single point (24 atoms, 12 k-points, spin-polarised): 9 s on 16 vCPUs (Intel Xeon).", "Our DFT code, r²SCAN+rVV10 single point (24 atoms, 12 k-points): 22 s on 4 vCPUs (Intel Xeon).", "Our DFT code, r²SCAN+rVV10 relaxation, 2 runs (24 atoms): 24 s (60 k-points, 2 steps) and 44 s (12 k-points, 11 steps) on 16 vCPUs (Intel Xeon).", "Our DFT code, r²SCAN+rVV10 single point with band energies, 4 runs (24 atoms, 16 k-points): from 15 s (bands at 20 k-points) to 32 s (bands at 69 k-points) on 16 vCPUs (Intel Xeon), summing to 91 s.", "Our DFT code, r²SCAN+rVV10+SOC single point with band energies (24 atoms, 12 k-points, bands at 16 k-points): 32 s on 16 vCPUs (Intel Xeon).", "Together these used 56 vCPU-minutes."]}}